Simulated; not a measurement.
{"formula": "TaNi7P2", "space_group": "I4/mmm", "property": "orbital make-up of the electronic states", "method": {"name": "r²SCAN, with Löwdin's projections of the states", "program": "our DFT code", "known_error": "In our tests on 61 crystals, our DFT code and VASP agreed within 0.05 eV on a centre and 1 point on a share nine times in ten, but another choice of orbitals often changes a share by 10 to 60% of itself, and typically moves a centre by 0.1 eV, or by 0.3 for an early metal's d and 0.7 for a metal's p."}, "notes": ["Our DFT code projects the states on free atoms' orbitals, made orthogonal by Löwdin's method, and our own script averages over energy, so counts and shares are approximate.", "A shell's centre is the mean energy of the middle 80% of its filled states, over all its element's atoms, and its marks are the means around their 10% and 90% points. Its count includes its share of the bonds, so a formally empty shell has one too.", "Energies are from the Fermi level, and states are counted down to −12 eV, or −17 for Ta 5d and P 3p. A shell may have gaps between its marks, so its centre is a mean and needn't be a level. Weight in a distant band can pull a mark far out, and the centre too.", "Densities of states are of both spins, and are converged to about 5%, except beside narrow peaks and in dips. Those at the Fermi level are averaged over about 0.1 eV, so beside a steep edge they take in its tail.", "The rest of the states lies in shells that aren't named, such as most elements' outer s, or in no orbital, as between the atoms. Most metals' empty p shells aren't projected on, so their neighbours' counts and shares take in part of that weight.", "These states are calculated without spin–orbit coupling, which would split Ta 5d."], "values": {"filled_shells": {"Ta 5d": {"electrons_per_atom": 4.1, "centre_eV": -3.84, "lower_mark_eV": -5.7, "upper_mark_eV": -1.5}, "Ni 3d": {"electrons_per_atom": 8.8, "centre_eV": -2.72, "lower_mark_eV": -4.7, "upper_mark_eV": -1.3}, "P 3p": {"electrons_per_atom": 3.9, "centre_eV": -5.88, "lower_mark_eV": -7.6, "upper_mark_eV": -2.2}}, "states_at_the_fermi_level_per_eV_per_atom": 0.76, "mean_states_per_eV_per_atom_in_ranges_from_the_fermi_level": {"−1.5 to 0 eV": 0.59, "−0.3 to 0 eV": 0.54, "0 to 0.3 eV": 0.74, "0 to 1.5 eV": 0.67}, "shares_at_the_fermi_level_percent": {"Ni 3d": 57, "Ta 5d": 20, "P 3p": 11, "the rest": 12}, "states_at_the_fermi_level_per_eV_per_atom_of_its_element": {"Ta 5d": 1.52, "Ni 3d": 0.62, "P 3p": 0.41}}, "structure": {"cell": {"a": 3.674, "c": 17.564}, "sites": [["Ta", "2a", 0, 0, 0], ["Ni", "2b", 0, 0, 0.5], ["Ni", "4d", 0, 0.5, 0.25], ["Ni", "8g", 0, 0.5, 0.1029], ["P", "4e", 0, 0, 0.3227]], "relaxed_in": "r²SCAN", "starting_structure": "a calculated one from the Alexandria database"}, "ground_state": {"method": "r²SCAN", "program": "our DFT code", "energy_above_hull_meV_per_atom": 33, "magnetic_order": "none"}, "notes_on_the_results": {"notes": ["Within 1.5 eV of the Fermi level the density of states, per eV and atom and averaged over about 0.1 eV, is highest (1.00) at the lower end of that range. Within 1.5 eV of the Fermi level it is lowest (0.31) at −0.55 eV."]}, "run_times": {"this_property": ["Our DFT code, r²SCAN single point with density of states (10 atoms, 10×10×10 k-mesh, 18×18×18 k-mesh for the density of states): 32 s on 16 vCPUs (AMD EPYC)."]}}